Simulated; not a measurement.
{"material": "amorphous SiO₂/largely crystalline HfO₂ with an oxide layer of 50% Gd and 50% La", "family": "dipole layers between amorphous silica and largely crystalline hafnia", "design": {"dopant": "La", "codopant": "Gd", "share": 50}, "added_cations_1e14_per_cm2": {"Gd": 3.63, "La": 3.63}, "method": "Learned potentials made this structure. NEP89 quenched the two films, and PET-MAD relaxed them, and then, with every mass set to 25 u, melted the middle of the stack at 5000 K, held it at 3200 K for 4.5 ps, cooled it to 1400 K in 9 ps and then to 100 K, and relaxed it. r²SCAN in VASP at 420 eV (PAW, Γ point, dipole correction) then relaxed it for up to 12 steps, towards 0.12 eV/Å. Atoms tagged 0 stayed where the potentials put them, and those tagged 2 moved as one body. A threshold shift is the vacuum step of a blank, which is the same stack with a layer of HfO₂, less this stack's. The learned potential is poor for open 4f shells, so it melted Y in place of Gd, and only the DFT relaxation tells the two apart. There Gd is trivalent, with its 4f electrons held in the core, so their levels are left out of the gap. Our DFT code has no PAW file of Eu, Gd or Yb with 4f in the core, so VASP calculated these cells. The undoped ones are our DFT code's.", "check_against_measurements": "This method missed its check: for six elements, differences between mean shifts were 0.32 V off, where 0.25 was allowed and predicting no change gives 0.44. That supports a large change's direction, and not its size. The other quantities are unchecked. Measured with Gd alone, in other stacks: about −0.35 V from a cap of unknown dose, though +0.11 V without the gate's silicon overlayer (Caraveo-Frescas et al., Applied Physics Letters, 2012).", "limits": "There is no silicon channel, gate metal or fixed charge, and the layer was put at the interface by hand. The potentials have no explicit long-range electrostatics. PET-MAD's energies favour large dipoles more than r²SCAN's do, so it probably exaggerates differences between layers. The slab's free faces can set its gap. The melt's height is fixed by an assumed volume for each oxide, which the added thickness mostly repeats.", "note": "This is one small glass. Its step scatters from glass to glass by 0.6 to 1.2 V, depending on the layer, so only the mean of many is a prediction. A state's shares are of its weight inside VASP's PAW spheres, and another division would give other shares.", "zero_of_the_shifts": "The blank only adds HfO₂ to HfO₂, which should shift nothing, yet its vacuum step lies 0.26 ± 0.05 V from that of the stack with no layer, for an unknown cause. So the zero of these shifts is unsure by about that much, and those from the blank were mostly more negative than the measured ones.", "threshold_shift_of_all_cells_V": {"mean": -0.617, "standard_error": 0.077, "cells": 128, "mean_from_the_stack_with_no_layer": -0.352}, "r2SCAN": {"vacuum_step_hafnia_less_silica_eV": -0.27, "slab_gap_eV": 4.278, "highest_filled_state_shares": {"O": 0.94, "Si": 0.0, "Hf": 0.06, "Gd": 0.0, "La": 0.0}, "lowest_empty_state_shares": {"O": 0.36, "Si": 0.23, "Hf": 0.34, "Gd": 0.03, "La": 0.03}, "threshold_shift_V": -1.348, "largest_force_left_eV_per_angstrom": 0.214, "dopants": {"Gd": {"effective_coordination_number": 5.36, "oxygen_bond_angstrom": 2.289, "share_of_its_oxygens_on_Si": 0.53, "share_of_its_oxygens_on_Hf": 0.53}, "La": {"effective_coordination_number": 4.8, "oxygen_bond_angstrom": 2.418, "share_of_its_oxygens_on_Si": 0.47, "share_of_its_oxygens_on_Hf": 0.47}}, "Si_O_Si_bridges": 41, "oxygens_on_one_Si": 14, "O_O_bonds": 0}, "structure_from_the_learned_potentials": {"cell_angstrom": [10.5, 10.5, 30.0], "elements": "O O O O O O Si Si O Si Si O Si Si O O O Si O O O O O Si O Si O O O O O O Si O O Si Si Si O Si O O O O Si O O O Si O O Si Si Si O Si O O O Si O Si O O O Si O O O Si O O O Hf O Hf O O Hf O O O O O Hf Hf O O O O O O Hf O Hf O O O O Hf O O O O O O Hf Hf Hf Hf O O Hf O O O Hf Hf O O O Hf O O O Hf Hf Hf O Hf O O O Hf Hf O O Hf O O O O O Hf O O O Gd O La O O O O O Gd Gd O Gd O La La La O", "tags": "01001011010111000000111110000110010111011001010100001110001000111111111121122112221212221211211211112221111212112222212221212222212112111211211111111111111111111111", "positions_angstrom": [[6.141, 8.973, 7.657], [2.36, 5.706, 14.883], [9.391, 1.949, 9.417], [10.166, 5.298, 6.611], [0.941, 7.64, 10.172], [6.963, 2.756, 8.77], [8.354, 3.177, 9.482], [2.139, 9.562, 12.819], [1.742, 6.793, 5.839], [4.516, 8.78, 10.869], [8.683, 5.002, 7.217], [9.061, 0.483, 11.469], [8.768, 4.787, 14.362], [5.192, 5.217, 17.377], [5.403, 3.307, 6.812], [3.148, 7.397, 8.016], [1.824, 9.548, 8.34], [3.17, 6.574, 6.611], [3.683, 3.306, 8.79], [4.172, 9.455, 9.407], [5.886, 9.306, 11.619], [9.899, 0.715, 14.003], [9.777, 5.762, 10.957], [3.111, 3.992, 10.24], [4.789, 7.219, 10.539], [0.199, 6.823, 6.362], [8.494, 9.266, 6.933], [4.538, 7.1, 5.883], [6.724, 8.22, 5.362], [1.914, 5.154, 10.184], [3.812, 2.209, 13.548], [7.877, 6.436, 6.996], [0.592, 8.653, 8.927], [10.399, 4.677, 14.142], [10.077, 9.801, 9.411], [9.049, 0.416, 9.867], [0.88, 6.205, 10.945], [6.67, 9.541, 13.05], [7.638, 0.006, 9.172], [8.317, 5.226, 11.353], [6.036, 8.542, 14.154], [3.407, 5.007, 6.863], [8.854, 4.558, 8.791], [1.232, 6.313, 12.529], [5.357, 8.448, 6.3], [8.066, 5.328, 12.961], [4.016, 9.436, 6.642], [2.515, 2.882, 11.225], [8.147, 7.855, 6.151], [7.968, 3.675, 6.532], [6.979, 1.038, 6.824], [7.304, 10.127, 7.645], [3.379, 1.747, 12.051], [5.413, 5.794, 10.243], [6.489, 0.516, 13.67], [4.506, 4.257, 7.779], [0.11, 7.644, 7.764], [5.345, 5.358, 8.692], [8.341, 9.229, 13.128], [3.329, 9.028, 8.091], [9.567, 7.525, 5.383], [6.842, 2.643, 7.16], [8.139, 3.606, 11.046], [0.51, 9.306, 12.551], [6.809, 0.102, 16.841], [9.665, 10.211, 12.77], [4.468, 4.656, 10.949], [3.213, 8.768, 11.846], [6.969, 5.882, 10.737], [0.973, 6.014, 14.131], [4.804, 1.566, 11.352], [2.292, 0.575, 12.265], [10.338, 3.594, 24.636], [3.557, 9.293, 19.141], [5.138, 3.074, 19.244], [10.336, 10.284, 23.111], [5.086, 9.166, 22.823], [6.634, 4.411, 17.363], [5.034, 6.719, 20.597], [5.086, 6.444, 22.624], [5.087, 3.914, 22.814], [6.834, 3.594, 24.634], [5.36, 2.305, 15.698], [8.586, 9.169, 22.818], [5.115, 1.495, 20.546], [6.836, 5.032, 23.104], [10.338, 6.4, 24.576], [10.334, 1.15, 24.588], [6.646, 5.421, 21.016], [1.585, 9.164, 22.819], [1.271, 5.034, 19.283], [10.082, 3.877, 16.825], [1.585, 7.692, 24.208], [3.412, 0.065, 20.938], [3.189, 3.875, 19.281], [8.587, 3.919, 22.822], [8.711, 10.354, 19.002], [7.82, 8.181, 17.644], [5.267, 4.62, 13.89], [6.796, 9.654, 18.676], [5.094, 1.193, 22.627], [8.586, 6.446, 22.621], [3.333, 8.84, 24.638], [6.835, 0.028, 20.797], [10.462, 7.599, 20.019], [1.694, 10.309, 19.085], [6.973, 4.12, 19.534], [1.586, 2.445, 24.212], [10.301, 3.602, 18.798], [5.085, 7.693, 24.211], [0.273, 7.158, 15.029], [1.78, 2.414, 15.434], [10.338, 5.03, 23.105], [3.337, 6.397, 24.58], [1.59, 6.441, 22.622], [10.334, 8.841, 24.635], [3.336, 10.278, 23.11], [10.456, 9.334, 19.141], [6.835, 6.4, 24.579], [6.836, 8.842, 24.636], [8.587, 1.199, 22.627], [1.628, 1.32, 20.5], [1.588, 3.912, 22.818], [5.479, 8.297, 19.418], [3.337, 3.591, 24.635], [3.337, 5.03, 23.105], [8.585, 7.696, 24.206], [5.088, 2.446, 24.209], [3.339, 1.149, 24.579], [8.559, 1.324, 20.509], [1.582, 1.192, 22.63], [8.878, 5.033, 19.189], [3.343, 7.912, 20.776], [6.836, 10.284, 23.112], [10.395, 2.446, 15.318], [10.37, 10.495, 20.968], [5.068, 6.401, 16.323], [8.586, 2.446, 24.213], [3.804, 4.335, 17.306], [8.296, 2.554, 18.779], [6.84, 1.152, 24.587], [10.302, 2.493, 20.544], [3.259, 2.554, 20.82], [1.756, 6.747, 20.271], [1.703, 2.567, 18.795], [9.37, 1.246, 16.491], [6.951, 2.594, 20.915], [7.314, 2.348, 16.66], [5.222, 5.636, 18.938], [9.268, 6.467, 17.414], [2.324, 7.576, 18.506], [3.392, 5.324, 20.833], [8.177, 5.887, 15.369], [3.62, 9.362, 17.062], [8.326, 3.258, 14.66], [3.534, 3.729, 15.127], [2.135, 7.956, 16.239], [2.552, 9.3, 14.362], [6.158, 6.399, 14.524], [0.072, 8.72, 17.201], [6.109, 2.717, 12.898], [4.621, 0.176, 15.431], [8.799, 9.673, 15.858], [5.027, 0.308, 18.885]]}, "structure_after_r2SCAN": {"cell_angstrom": [10.5, 10.5, 30.0], "elements": "O O O O O O Si Si O Si Si O Si Si O O O Si O O O O O Si O Si O O O O O O Si O O Si Si Si O Si O O O O Si O O O Si O O Si Si Si O Si O O O Si O Si O O O Si O O O Si O O O Hf O Hf O O Hf O O O O O Hf Hf O O O O O O Hf O Hf O O O O Hf O O O O O O Hf Hf Hf Hf O O Hf O O O Hf Hf O O O Hf O O O Hf Hf Hf O Hf O O O Hf Hf O O Hf O O O O O Hf O O O Gd O La O O O O O Gd Gd O Gd O La La La O", "tags": "01001011010111000000111110000110010111011001010100001110001000111111111121122112221212221211211211112221111212112222212221212222212112111211211111111111111111111111", "positions_angstrom": [[6.141, 8.973, 7.657], [2.23, 5.774, 14.9], [9.391, 1.949, 9.417], [10.166, 5.298, 6.611], [0.927, 7.632, 10.158], [6.963, 2.756, 8.77], [8.355, 3.178, 9.489], [2.053, 9.55, 12.773], [1.742, 6.793, 5.839], [4.481, 8.776, 10.872], [8.683, 5.002, 7.217], [9.016, 0.459, 11.466], [8.721, 4.735, 14.343], [5.018, 5.083, 17.343], [5.403, 3.307, 6.812], [3.148, 7.397, 8.016], [1.824, 9.548, 8.34], [3.17, 6.574, 6.611], [3.683, 3.306, 8.79], [4.172, 9.455, 9.407], [5.858, 9.283, 11.614], [9.842, 0.649, 13.982], [9.73, 5.78, 10.942], [3.061, 3.986, 10.217], [4.743, 7.209, 10.55], [0.199, 6.823, 6.362], [8.494, 9.266, 6.933], [4.538, 7.1, 5.883], [6.724, 8.22, 5.362], [1.862, 5.146, 10.136], [3.704, 2.147, 13.479], [7.877, 6.436, 6.996], [0.592, 8.653, 8.927], [10.346, 4.665, 14.104], [10.077, 9.801, 9.411], [9.049, 0.413, 9.868], [0.842, 6.194, 10.916], [6.613, 9.509, 13.055], [7.638, 0.006, 9.172], [8.279, 5.228, 11.358], [5.95, 8.529, 14.158], [3.407, 5.007, 6.863], [8.854, 4.558, 8.791], [1.215, 6.277, 12.491], [5.357, 8.448, 6.3], [8.027, 5.329, 12.959], [4.016, 9.436, 6.642], [2.429, 2.875, 11.176], [8.147, 7.855, 6.151], [7.968, 3.675, 6.532], [6.979, 1.038, 6.824], [7.304, 10.127, 7.645], [3.264, 1.704, 11.98], [5.371, 5.789, 10.251], [6.456, 0.485, 13.668], [4.506, 4.257, 7.779], [0.11, 7.644, 7.764], [5.345, 5.358, 8.692], [8.274, 9.17, 13.1], [3.329, 9.028, 8.091], [9.567, 7.525, 5.383], [6.842, 2.643, 7.16], [8.123, 3.607, 11.046], [0.434, 9.242, 12.499], [6.686, 0.036, 16.803], [9.6, 10.146, 12.754], [4.412, 4.649, 10.933], [3.172, 8.773, 11.834], [6.929, 5.871, 10.735], [0.862, 6.031, 14.08], [4.682, 1.488, 11.277], [2.149, 0.554, 12.173], [10.195, 3.498, 24.551], [3.427, 9.186, 19.102], [5.002, 2.98, 19.211], [10.193, 10.188, 23.026], [4.944, 9.07, 22.738], [6.484, 4.326, 17.366], [4.885, 6.622, 20.532], [4.943, 6.348, 22.539], [4.944, 3.818, 22.729], [6.691, 3.499, 24.548], [5.267, 2.283, 15.584], [8.443, 9.074, 22.733], [4.974, 1.393, 20.48], [6.693, 4.937, 23.019], [10.196, 6.304, 24.491], [10.191, 1.055, 24.503], [6.496, 5.33, 20.925], [1.442, 9.068, 22.734], [1.115, 4.928, 19.242], [9.928, 3.773, 16.78], [1.442, 7.596, 24.123], [3.277, -0.034, 20.868], [3.052, 3.782, 19.242], [8.444, 3.823, 22.737], [8.574, 10.227, 18.942], [7.643, 8.081, 17.584], [5.184, 4.565, 13.788], [6.65, 9.556, 18.619], [4.951, 1.097, 22.542], [8.443, 6.351, 22.536], [3.19, 8.744, 24.553], [6.7, -0.066, 20.719], [10.337, 7.498, 19.982], [1.561, 10.2, 19.025], [6.84, 3.994, 19.501], [1.443, 2.349, 24.128], [10.171, 3.476, 18.744], [4.943, 7.598, 24.126], [0.097, 7.194, 14.89], [1.672, 2.34, 15.36], [10.196, 4.935, 23.02], [3.194, 6.302, 24.495], [1.448, 6.346, 22.537], [10.192, 8.746, 24.55], [3.193, 10.183, 23.025], [10.325, 9.235, 19.123], [6.693, 6.305, 24.494], [6.694, 8.747, 24.552], [8.444, 1.103, 22.542], [1.494, 1.22, 20.423], [1.445, 3.816, 22.733], [5.354, 8.199, 19.383], [3.195, 3.496, 24.55], [3.194, 4.934, 23.02], [8.442, 7.601, 24.121], [4.945, 2.351, 24.124], [3.196, 1.054, 24.494], [8.421, 1.215, 20.439], [1.439, 1.096, 22.545], [8.745, 4.902, 19.161], [3.2, 7.808, 20.71], [6.694, 10.189, 23.027], [10.293, 2.336, 15.275], [10.232, 10.394, 20.898], [4.89, 6.226, 16.241], [8.444, 2.35, 24.128], [3.657, 4.16, 17.258], [8.169, 2.445, 18.735], [6.698, 1.056, 24.502], [10.166, 2.368, 20.471], [3.118, 2.447, 20.748], [1.621, 6.635, 20.225], [1.562, 2.472, 18.744], [9.32, 1.137, 16.474], [6.819, 2.486, 20.858], [7.231, 2.287, 16.583], [4.956, 5.545, 18.882], [9.136, 6.37, 17.454], [2.185, 7.473, 18.463], [3.237, 5.223, 20.786], [8.071, 5.765, 15.391], [3.531, 9.26, 17.031], [8.289, 3.185, 14.566], [3.386, 3.726, 15.036], [1.997, 7.885, 16.197], [2.46, 9.318, 14.32], [6.067, 6.348, 14.476], [-0.085, 8.595, 17.192], [5.998, 2.645, 12.867], [4.498, 0.131, 15.427], [8.69, 9.568, 15.855], [4.886, 0.206, 18.833]]}, "run_times": ["melt and quench of 2 cells with the learned potential PET-MAD, 64 runs (164 atoms): 2,233 to 5,214 s each on 4 vCPUs (AMD EPYC, Intel Xeon).", "r²SCAN relaxation in VASP, 128 runs (164 atoms): 1,324 to 6,794 s each on 16 vCPUs (AMD EPYC, Intel Xeon).", "HSE06 single point in VASP, 4 runs (164 atoms): 1,535 to 2,508 s each on 16 vCPUs (AMD EPYC)."]}